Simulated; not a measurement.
{"formula": "La2Pd3ZnGe4", "space_group": "P-4m2", "property": "orbital make-up of the electronic states", "method": {"name": "r²SCAN, with Löwdin's projections of the states", "program": "our DFT code", "known_error": "In our tests on 61 crystals, our DFT code and VASP agreed within 0.05 eV on a centre and 1 point on a share nine times in ten, but another choice of orbitals often changes a share by 10 to 60% of itself, and typically moves a centre by 0.1 eV, or by 0.3 for an early metal's d and 0.7 for a metal's p."}, "notes": ["Our DFT code projects the states on free atoms' orbitals, made orthogonal by Löwdin's method, and our own script averages over energy, so counts and shares are approximate.", "A shell's centre is the mean energy of the middle 80% of its filled states, over all its element's atoms, and its marks are the means around their 10% and 90% points. Its count includes its share of the bonds, so a formally empty shell has one too.", "In our tests against measurement (in arXiv:1505.05245 and arXiv:2007.11150), r²SCAN put the d states of Zn and Cd 1.6 to 3.2 eV too high.", "Energies are from the Fermi level, and states are counted down to −12 eV, or −17 for La 5d, Zn 3d, Ge 4s and Ge 4p. A shell may have gaps between its marks, so its centre is a mean and needn't be a level. Weight in a distant band can pull a mark far out, and the centre too.", "Densities of states are of both spins, and are converged to about 5%, except beside narrow peaks and in dips. Those at the Fermi level are averaged over about 0.1 eV, so beside a steep edge they take in its tail.", "The rest of the states lies in shells that aren't named, such as most elements' outer s, or in no orbital, as between the atoms. Most metals' empty p shells aren't projected on, so their neighbours' counts and shares take in part of that weight.", "The d shell of La is wide enough to take in part of the neighbours' states, so its weight in the filled states and at the Fermi level can be too high.", "The f shell of La is empty in the free atom, so its count is mixed in from other states, and its weight in the filled states and at the Fermi level depends much on the projection."], "values": {"filled_shells": {"La 5d": {"electrons_per_atom": 2.2, "centre_eV": -2.54, "lower_mark_eV": -7.9, "upper_mark_eV": -0.4}, "La 4f": {"electrons_per_atom": 0.2, "centre_eV": -1.79, "lower_mark_eV": -5.3, "upper_mark_eV": -0.2}, "Pd 4d": {"electrons_per_atom": 9.2, "centre_eV": -3.66, "lower_mark_eV": -5.2, "upper_mark_eV": -1.9}, "Zn 3d": {"electrons_per_atom": 9.9, "centre_eV": -7.53, "lower_mark_eV": -7.8, "upper_mark_eV": -7.3}, "Ge 4s": {"electrons_per_atom": 1.4, "centre_eV": -8.74, "lower_mark_eV": -10.4, "upper_mark_eV": -2.8}, "Ge 4p": {"electrons_per_atom": 2.9, "centre_eV": -3.04, "lower_mark_eV": -5.9, "upper_mark_eV": -0.6}}, "states_at_the_fermi_level_per_eV_per_atom": 0.36, "mean_states_per_eV_per_atom_in_ranges_from_the_fermi_level": {"−1.5 to 0 eV": 0.53, "−0.3 to 0 eV": 0.39, "0 to 0.3 eV": 0.38, "0 to 1.5 eV": 0.33}, "shares_at_the_fermi_level_percent": {"Ge 4p": 39, "La 5d": 26, "Pd 4d": 18, "Ge 4s": 5, "La 4f": 5, "the rest": 7}, "states_at_the_fermi_level_per_eV_per_atom_of_its_element": {"La 5d": 0.47, "La 4f": 0.092, "Pd 4d": 0.22, "Zn 3d": 0.011, "Ge 4s": 0.048, "Ge 4p": 0.35}}, "structure": {"cell": {"a": 4.338, "c": 10.365}, "sites": [["La", "2g", 0, 0.5, 0.2521], ["Pd", "1a", 0, 0, 0], ["Pd", "2g", 0, 0.5, 0.6247], ["Zn", "1b", 0.5, 0.5, 0], ["Ge", "1c", 0.5, 0.5, 0.5], ["Ge", "1d", 0, 0, 0.5], ["Ge", "2g", 0, 0.5, 0.8655]], "relaxed_in": "r²SCAN", "starting_structure": "a calculated one from the Alexandria database"}, "ground_state": {"method": "r²SCAN", "program": "our DFT code", "energy_above_hull_meV_per_atom": 3, "magnetic_order": "none"}, "notes_on_the_results": {"notes": ["Within 1.5 eV of the Fermi level the density of states, per eV and atom and averaged over about 0.1 eV, is highest (0.65) at −0.95 eV. Within 1.5 eV of the Fermi level it is lowest (0.23) at +0.90 eV."]}, "run_times": {"this_property": ["Our DFT code, r²SCAN single point with density of states (10 atoms, 256 k-points, 1,575-point k-mesh for the density of states): 32 s on 16 vCPUs (AMD EPYC)."]}}